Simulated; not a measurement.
{"formula": "TaMnFe2C", "space_group": "P4/mmm", "property": "magnetic ordering temperature, exchange couplings and magnons", "method": {"name": "r²SCAN linear response, with a classical Monte Carlo", "program": "The DFT code and UppASD 6.0.2"}, "notes": ["The spins are turned slightly, with all the electrons free to relax, and the energy is mapped on E = −Σ J e·e over pairs of unit vectors, so a positive J favours parallel spins.", "The model leaves out anisotropy, which can hold a collinear order against a small gain.", "The Curie–Weiss temperature is much rougher than an ordering temperature, and can have the wrong sign where couplings compete.", "A coupling's neighbours are the number of such pairs that an atom of its first site has, on average.", "The values leave out spin–orbit coupling.", "The remaining notes are on the crystal's structure and ground state.", "r²SCAN can give a metal moments that are too large, or that the real one lacks, and can choose the wrong order."], "caution": "Some of these results are doubtful; see the notes after them.", "values": {"neel_temperature_K": null, "mean_field_temperature_K": null, "curie_weiss_temperature_K": -1130, "model_keeps_the_order": false, "magnon_bandwidth_meV": null, "mean_spins_with_what_they_induce_μB": {"Mn": 0.79, "Fe": 1.42}, "chief_couplings": [{"pair": "Fe–Fe", "distance_Å": 2.7, "neighbours": 4, "spins": "opposed", "J_meV": -52.2}, {"pair": "Fe–Fe", "distance_Å": 3.82, "neighbours": 2, "spins": "parallel", "J_meV": -4.7}, {"pair": "Fe–Fe", "distance_Å": 3.82, "neighbours": 2, "spins": "parallel", "J_meV": 2.9}, {"pair": "Fe–Fe", "distance_Å": 3.84, "neighbours": 2, "spins": "opposed", "J_meV": -14.9}, {"pair": "Fe–Fe", "distance_Å": 5.4, "neighbours": 4, "spins": "parallel", "J_meV": -7.1}, {"pair": "Mn–Fe", "distance_Å": 2.71, "neighbours": 4, "spins": "parallel", "J_meV": -16.7}, {"pair": "Mn–Fe", "distance_Å": 2.71, "neighbours": 4, "spins": "opposed", "J_meV": -8.0}, {"pair": "Mn–Mn", "distance_Å": 3.82, "neighbours": 4, "spins": "parallel", "J_meV": 14.4}, {"pair": "Mn–Mn", "distance_Å": 3.84, "neighbours": 2, "spins": "opposed", "J_meV": 2.3}]}, "structure": {"cell": {"a": 3.818, "c": 3.841}, "sites": [["Ta", "1a", 0, 0, 0], ["Mn", "1c", 0.5, 0.5, 0], ["Fe", "2e", 0, 0.5, 0.5], ["C", "1d", 0.5, 0.5, 0.5]], "relaxed_in": "r²SCAN", "starting_structure": "a calculated one from the Alexandria database"}, "ground_state": {"method": "r²SCAN", "program": "dft", "energy_above_hull_meV_per_atom": 326, "magnetic_order": "antiferromagnetic"}, "notes_on_the_results": {"notes": ["In this calculation it is a metal. The moment on Ta (0.18 μB) counts as induced, and not as a spin. Induced moments are by Hirshfeld's partitioning.", "All of one atom's couplings add up to: Mn +9.28, Fe +203 meV. In such a sum each counts as positive where it favours this order. The model fades them out between 12 and 24 Å, and each sum is of the faded ones, though the chief couplings are given whole. Pairs that the crystal's symmetry relates have different couplings in this order, which no Heisenberg model on a rigid lattice would give. The couplings are therefore averaged, and then add up to: Mn +44.4, Fe +221 meV. In the model, parallel spins lie 195 meV per spin above this order, with the structure held.", "Cooled in UppASD, the model ends in a spiral or canted state, 15 meV per spin below this order. That gain is 15.6% of the cooled state's energy. In that state the Mn–Fe pairs at 2.71 Å that are parallel in this order have a mean cosine of −0.10, and the Mn–Fe pairs at 2.71 Å that are opposed in this order have a mean cosine of −0.10. That is for the averaged couplings. With those that were calculated, a small turn lowers this order's energy markedly, so a canted state or another order may lie lower.", "In a classical Monte Carlo (UppASD) the cooled state orders at 526 K, against 853 K in mean field. Since that state isn't the collinear order that was calculated, neither of its temperatures is given as a value. Couplings from small turns may not hold so far from the calculated order, so they suggest only that turning some spins would lower it. Pairs with the small moments of Mn carry 42% of the couplings. Such moments change their size as they turn, which the model leaves out, so the temperatures are rough.", "The response is on a k-mesh of 1,183 points, with a smearing of 0.1 eV.", "A metal's distant couplings converge slowly. In our test on 142 metals of up to 16 atoms, by the force theorem, a k-mesh 1.5 times as fine, with the couplings faded out by 36 Å, changed the mean-field temperature by a median 1%. It changed those stiffnesses and magnon speeds that we would give as values by a median 3%, and one in ten by over 14%, and it reversed the order's stability against small turns in 9 of the metals."]}, "run_times": {"this_property": ["r²SCAN single point (10 atoms, 128 k-points, spin-polarised, light settings): 10 s on 4 vCPUs (Intel Xeon).", "r²SCAN single point with exchange couplings (10 atoms, 1,183 k-points, spin-polarised): 11 min on 8 vCPUs (Intel Xeon).", "UppASD, classical Heisenberg Monte Carlo temperature scan with the model's ground state (6 spins and 9,236 couplings per cell, supercells of some thousands of spins): 22 min on 4 vCPUs (AMD EPYC).", "Together these used 3.0 vCPU-hours."]}}